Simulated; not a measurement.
{"formula": "LaAgSb2", "space_group": "P4/nmm", "property": "relaxed structure and ground state", "method": {"name": "AM05", "program": "VASP 6.6.1", "in_general": "The crystal is relaxed with density functional theory in VASP, a plane-wave PAW code, using AM05, a GGA functional, with spin. DFT starts from a learned potential's guess (PET-MAD or PET-OMat) where that lies near the starting structure, and from the starting structure too where the guess goes far. A few collinear magnetic orders are tried wherever a moment survives, and the relaxation keeps the starting symmetry unless such an order lowers it. All this is at 0 K, for perfectly ordered crystals, without zero-point energy, spin–orbit coupling, a Hubbard U or long-range dispersion forces. VASP gives the energies, forces and stresses, and our own optimiser moves the atoms and the cell, with the stress corrected for the finite cutoff."}, "values": {"volume_Å3_per_atom": 25.52, "density_g_per_cm3": 7.98, "formation_energy_eV_per_atom": -0.767, "band_gap_eV": 0.0, "magnetic_order": "none"}, "structure": {"origin_choice": 2, "cell": {"a": 4.379, "c": 10.648}, "sites": [["La", "2c", 0.25, 0.25, 0.2585], ["Ag", "2a", 0.75, 0.25, 0], ["Sb", "2b", 0.75, 0.25, 0.5], ["Sb", "2c", 0.25, 0.25, 0.8296]], "relaxed_in": "AM05", "starting_structure": "a calculated one from the Materials Project", "before_relaxation": {"space_group": "P4/nmm", "origin_choice": 2, "cell": {"a": 4.403, "c": 11.067}, "sites": [["La", "2c", 0.25, 0.25, 0.263], ["Ag", "2a", 0.75, 0.25, 0], ["Sb", "2b", 0.75, 0.25, 0.5], ["Sb", "2c", 0.25, 0.25, 0.8333]]}}, "notes_on_the_results": {"notes": ["Relaxed LaAgSb₂: space group P4/nmm, 8 atoms in the primitive cell, 25.52 Å³ per atom, 7.98 g/cm³", "Neighbours: La has 8 Sb (4 at 3.24 and 4 at 3.38 Å) and 4 Ag at 3.52 Å [distorted cuboctahedron]. Ag has 4 Sb at 2.84 Å, 4 Ag at 3.10 Å and 4 La at 3.52 Å. Sb1 has 4 Sb at 3.10 Å and 4 La at 3.38 Å. Sb2 has 4 Ag at 2.84 Å and 4 La at 3.24 Å.", "Formation energy: −0.767 eV per atom, from double hcp La (space group P6_3/mmc), fcc Ag (space group Fm-3m) and rhombohedral Sb (space group R-3m).", "Magnetism: no moments. No lower state came from starting with parallel spins.", "Band gap (AM05): none, so it is a metal. Its electrons could fill whole bands, but these overlap the next by at least 0.78 eV. The density of states at the Fermi level, averaged over about 0.1 eV, is 0.27 per eV per atom."]}, "run_times": {"this_calculation": ["VASP, AM05 single point, 4 runs (8 atoms): from 70 s (147 k-points, light settings) to 2.2 min (147 k-points, spin-polarised, light settings) on 16 vCPUs (AMD EPYC), summing to 7.0 min.", "The learned potential PET-OMat, finite-difference Hessian to precondition DFT's relaxation, 2 runs (8 atoms): 10 s each on 4 vCPUs (Intel Xeon).", "VASP, AM05 relaxation, 2 runs (8 atoms): 4.7 min (100 k-points, 5 steps) and 5.5 min (256 k-points, 4 steps) on 16 vCPUs.", "VASP, AM05 single point with band energies (8 atoms, 256 k-points, bands at 72 k-points): 4.2 min on 16 vCPUs (Intel Xeon).", "Together these used 5.7 vCPU-hours."]}}